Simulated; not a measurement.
{"formula": "BaPd2Bi2", "space_group": "P2_1/m", "property": "surface energy and work function", "of": {"face": "(0 0 1)", "terminations": ["Pd, with 2 Bi at 1.36 Å beneath it as cut", "Ba, with Bi at 1.33 Å beneath it as cut"]}, "method": {"name": "r²SCAN+rVV10 on a slab", "program": "dft", "known_error": "In our r²SCAN tests, work functions were 0.2 eV too low on average and up to 0.7 (37 faces of 16 crystals), and five elements' mean surface energies within 21% of measurement; compounds' are untested."}, "notes": ["The surface stress is rough: in our test on one face of a metal, it went from 0.8 to 1.9 N/m with the mesh and the thickness.", "The cut breaks 16.6 Ba–Bi (3.69 to 3.77 Å), 16.6 Ba–Pd (3.75 to 3.76 Å) and 4.2 Pd–Bi (2.77 Å) bonds per nm², for the two new faces together.", "The slab's two sides differ, so its energy and stress are their means, and any pair of numbers is in the order of the terminations.", "The slab is bare and stoichiometric. A learned potential (PET-OMat) chose its cut and starting positions, from which r²SCAN+rVV10 relaxed it, with its middle held. A reconstruction may have been missed, and no other thickness was tried.", "The values leave out spin–orbit coupling."], "caution": "The crystal's structure or ground state is in some doubt; see the notes after the results.", "structure": {"cell": {"a": 4.945, "b": 4.861, "c": 10.833, "beta": 91.46}, "sites": [["Ba", "2e", 0.2395, 0.25, 0.2417], ["Pd", "2e", 0.2513, 0.25, 0.6252], ["Pd", "2e", 0.8065, 0.25, 0.0006], ["Bi", "2e", 0.2881, 0.25, 0.8807], ["Bi", "2e", 0.7469, 0.25, 0.5016]], "relaxed_in": "r²SCAN+rVV10", "starting_structure": "a calculated one from the Materials Project", "slab": {"atoms": 10, "thickness_A": 10.8, "surface_cell": {"a": 4.86, "b": 4.95, "gamma": 90.0}}}, "values": {"mean_surface_energy_J_per_m2": 0.96, "work_function_eV": [4.48, 2.11], "mean_tensile_surface_stress_averaged_over_directions_N_per_m": 0.1, "outer_atoms_move_out_from_slab_middle_A": [{"Pd": -0.17}, {"Ba": -0.25}]}, "ground_state": {"method": "r²SCAN+rVV10", "program": "dft", "energy_above_hull_meV_per_atom": 0, "magnetic_order": "none"}, "notes_on_the_results": {"notes": ["Another cut of this face gives 1.01 J/m², as the mean of its two sides.", "The remaining notes are on the crystal's structure and ground state.", "Only estimates put some other structures of this formula higher, so one may still be lower. They rest partly on a stored DFT result in the DFT code's r²SCAN, shifted by a fit to the scale of the DFT code's r²SCAN+rVV10, and partly on a structure that a learned potential relaxed, and DFT didn't."]}, "run_times": {"this_property": ["The learned potential PET-OMat, first guess at the structure, which DFT may not use (10 atoms): 8 s on 4 vCPUs (Intel Xeon).", "The learned potential PET-OMat, screening and relaxations of candidate slabs, 3 runs (at most 112 atoms): from 27 s (1 face) to 3.5 min (15 faces) on 16 vCPUs (Intel Xeon), summing to 4.6 min.", "r²SCAN+rVV10 relaxation in a fixed cell, 5 runs (cell with vacuum): from 26 s (10 atoms, 64 k-points, 4 steps) to 62 s (30 atoms, 32 k-points, 5 steps) on 16 vCPUs (AMD EPYC), summing to 4.0 min.", "r²SCAN+rVV10 single point, 9 runs: from 22 s (10 atoms, 792 k-points) to 65 s (30 atoms, 60 k-points, cell with vacuum) on 16 vCPUs (AMD EPYC), summing to 6.3 min.", "Together these used 4.0 vCPU-hours.", "These runs were for 5 cuts of its faces together."]}}